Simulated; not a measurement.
{"formula": "Rb2CdPuSe4", "space_group": "P2/m", "property": "a calculation that gave no result", "of": {"calculation": "an absorption spectrum", "settings": {"gap": "HSE06", "wavelength": 589, "thickness": 500}}, "method": {"name": "an absorption spectrum, for the crystal as relaxed in r²SCAN+rVV10", "program": "dft"}, "notes": ["The remaining notes are on the crystal's structure and ground state.", "A partly filled 5f shell has several states in r²SCAN, and a calculation can end in one that is up to 0.1 eV per atom above the lowest, with another gap and another ranking of the magnetic orders.", "With moments on an open 5f shell, the gap in r²SCAN+rVV10 was typically one to two thirds of HSE06's in our tests, both without spin–orbit coupling, which may narrow them.", "With spin–orbit coupling a gap in r²SCAN+rVV10 is usually too narrow, so it needn't be nearer the real one than the gap without.", "r²SCAN+rVV10 can choose the wrong magnetic order, or give one to a crystal that really has none."], "caution": "The crystal's structure or ground state is in some doubt; see the notes after the results.", "structure": {"cell": {"a": 7.157, "b": 4.228, "c": 8.285, "beta": 107.97}, "sites": [["Rb", "1a", 0, 0, 0], ["Rb", "1e", 0.5, 0.5, 0], ["Cd", "1f", 0, 0.5, 0.5], ["Pu", "1g", 0.5, 0, 0.5], ["Se", "2m", 0.235, 0, 0.6917], ["Se", "2n", 0.2753, 0.5, 0.3005]], "relaxed_in": "r²SCAN+rVV10", "starting_structure": "a calculated one from the Alexandria database"}, "ground_state": {"method": "r²SCAN+rVV10", "program": "dft", "energy_above_hull_meV_per_atom": 49, "magnetic_order": "antiferromagnetic"}, "notes_on_the_results": {"notes": ["The electrons settled in another state when the spectrum was calculated.", "The remaining notes are on the crystal's structure and ground state.", "The ground state's moments on plutonium are the spins alone, without the orbital moments that spin–orbit coupling brings. The real moments on plutonium, and their order, may be quite different, or they may vanish."]}, "run_times": {"this_calculation": ["r²SCAN+rVV10 single point with independent-particle optics (16 atoms, 80 k-points, 108 empty bands, k·p interpolation between the k-points, spin-polarised): 23 min on 16 vCPUs (Intel Xeon)."]}}